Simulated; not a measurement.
{"formula": "Sc5RhPt4", "space_group": "P4/mmm", "property": "Bader charges", "method": {"name": "r²SCAN, with Bader's analysis of the density", "program": "our DFT code", "known_error": "In our tests on over 100 crystals, our DFT code's and VASP's mean charges of an element differed by 0.01 e in the median, and by about 0.3 e at most, in perchlorates, where our DFT code's match a calculation with all the electrons."}, "notes": ["Sites are numbered by element in the order of the structure's list, and are given only where an element's atoms differ by 0.05 e or more.", "A Bader charge is not an oxidation state: in a salt it's usually smaller, and in an alloy it also counts how the atoms share the space.", "Our own script averages the atoms' charges, and gives any maximum of the density on a bond between two like atoms of a non-metal or metalloid to those atoms.", "Electrons between the atoms, as in an electride, count as an atom's unless the density has a maximum there.", "The values leave out spin–orbit coupling."], "values": {"mean_charges_e": {"Sc": 1.66, "Rh": -1.56, "Pt": -1.69}, "charges_of_unlike_sites_e": {"Sc1": 1.69, "Sc2": 1.68, "Sc3": 1.63}, "mean_basin_volumes_Å3": {"Sc": 10.1, "Rh": 23.6, "Pt": 25.2}}, "structure": {"cell": {"a": 3.265, "c": 16.403}, "sites": [["Sc", "1a", 0, 0, 0], ["Sc", "2g", 0, 0, 0.2023], ["Sc", "2g", 0, 0, 0.4027], ["Rh", "1d", 0.5, 0.5, 0.5], ["Pt", "2h", 0.5, 0.5, 0.1018], ["Pt", "2h", 0.5, 0.5, 0.3031]], "relaxed_in": "r²SCAN", "starting_structure": "a calculated one from the Alexandria database"}, "ground_state": {"method": "r²SCAN", "program": "our DFT code", "energy_above_hull_meV_per_atom": 16, "magnetic_order": "none"}, "run_times": {"this_property": ["Our DFT code, r²SCAN single point with Bader charges (10 atoms, 484 k-points): 27 s on 4 vCPUs (AMD EPYC)."]}}